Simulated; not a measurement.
{"formula": "Zn(N3)2", "space_group": "C2", "property": "surface energy and band edges", "of": {"face": "(1 1 -1)", "terminations": ["N, with ZnN at 0.32 Å beneath it as cut", "N, with N at 0.25 Å and N at 0.69 Å beneath it as cut"]}, "method": {"name": "r²SCAN on a slab", "program": "dft"}, "notes": ["The cut breaks 4.5 Zn–N (1.97 to 2.00 Å) bonds per nm², for the two new faces together.", "The slab's two sides differ, so its energy and stress are their means, and any pair of numbers is in the order of the terminations.", "The slab is bare and stoichiometric. A learned potential (PET-OMat) chose its cut.", "The remaining notes are on the crystal's structure and ground state.", "r²SCAN makes azides too stable beside N₂. So an azide can seem stable though the real one would release energy by giving off N₂.", "The gap in r²SCAN is typically 20 to 30% too narrow, by our tests."], "caution": "Some of these results are doubtful; see the notes after them.", "structure": {"cell": {"a": 10.97, "b": 5.635, "c": 7.185, "beta": 117.37}, "sites": [["Zn", "4c", 0.1412, 0, 0.931], ["N", "2a", 0, 0.4399, 0], ["N", "2a", 0, 0.641, 0], ["N", "2a", 0, 0.8579, 0], ["N", "2b", 0, 0.1806, 0.5], ["N", "4c", 0.0848, 0.1899, 0.6738], ["N", "4c", 0.1555, 0.6727, 0.4965], ["N", "4c", 0.1875, 0.6871, 0.6706], ["N", "4c", 0.2191, 0.7072, 0.856]], "relaxed_in": "r²SCAN", "starting_structure": "a calculated one from the Materials Cloud three-dimensional crystals database, as copied in the data set Massive Atomic Diversity", "slab": {"atoms": 70, "thickness_A": 22.0, "surface_cell": {"a": 6.17, "b": 7.31, "gamma": 84.9}}}, "values": {"mean_surface_energy_J_per_m2": null, "ionisation_energy_eV": null, "electron_affinity_eV": null}, "ground_state": {"method": "r²SCAN", "program": "dft", "energy_above_hull_meV_per_atom": 415, "magnetic_order": "none"}, "notes_on_the_results": {"notes": ["As cut, the slab has an electric field inside, from a polar cut or from charge that passes between its sides, and it wasn't relaxed. Another termination of this face needn't have one. Such a field tilts a slab's levels, and makes its energy depend on its thickness. So its figures are unreliable, and none is given as a value."], "on_the_method": {"known_error": "None applies, since it gives no value."}}, "run_times": {"this_property": ["The learned potential PET-OMat, first guess at the structure, which DFT may not use (14 atoms): 9 s on 4 vCPUs (AMD EPYC).", "The learned potential PET-OMat, screening and relaxations of candidate slabs, 4 runs (at most 128 atoms): from 3.4 min (1 face) to 19 min (12 faces) on 16 vCPUs (AMD EPYC), summing to 34 min.", "r²SCAN single point, 15 runs: from 10 s (56 atoms, 8 k-points, cell with vacuum) to 2.8 min (70 atoms, 72 k-points, cell with vacuum) on 16 vCPUs (AMD EPYC), summing to 12 min.", "r²SCAN single point, 11 runs: from 11 s (28 atoms, 30 k-points) to 2.2 min (14 atoms, 1,008 k-points) on 4 vCPUs, summing to 6.6 min.", "r²SCAN relaxation in a fixed cell, 2 runs (cell with vacuum): 85 s (42 atoms, 9 k-points, 15 steps) and 94 s (56 atoms, 6 k-points, 11 steps) on 4 vCPUs.", "r²SCAN relaxation in a fixed cell, 4 runs (cell with vacuum): from 39 s (70 atoms, 9 k-points, 9 steps) to 50 s (84 atoms, 6 k-points, 7 steps) on 16 vCPUs (AMD EPYC), summing to 3.1 min.", "r²SCAN single point with band energies, 3 runs (cell with vacuum): from 50 s (84 atoms, 6 k-points, bands at 17 k-points) to 83 s (84 atoms, 8 k-points, bands at 18 k-points) on 16 vCPUs (AMD EPYC), summing to 3.1 min.", "r²SCAN single point with band energies, 2 runs (14 atoms, bands at 1 k-point): 7 s (30 k-points) and 7 s (36 k-points) on 4 vCPUs (AMD EPYC).", "HSE06 single point with band energies (14 atoms, 30 k-points, bands at 2 k-points): 15 s on 16 vCPUs (AMD EPYC).", "HSE06 single point, 3 runs (cell with vacuum): from 56 s (42 atoms, 6 k-points) to 58 s (56 atoms, 3 k-points) on 16 vCPUs (AMD EPYC), summing to 2.9 min.", "Together these used 15 vCPU-hours.", "These runs were for 8 cuts of its faces together."]}}